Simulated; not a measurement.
{"property": "hyperfine couplings of a paramagnetic defect, as ESR and ENDOR would see them", "host": "β-Ga₂O₃", "formula": "Ga2O3", "defect": "Hf on a site of Ga next to Zn on a site of Ga", "symbol": "Hf_Ga–Zn_Ga", "charge": 1, "spin_S": "1/2", "lies_on": "site 1 of Ga's 2 kinds (4 O at a mean 1.84 Å in the crystal) and site 2 of Ga's 2 kinds (6 O at a mean 2.00 Å in the crystal)", "method": "Every coupling is calculated by DFT, and not measured, in the plane-wave PAW program VASP 6.6.1 (a patched build), with the tensors as in Szász, Hornos, Marsman and Gali (Phys. Rev. B 88, 075202). Each is under its method's name: the screened hybrid HSE06; DD-PBE0, an unscreened hybrid with a share of 1/ε∞ = 0.265 of exact exchange (with ε∞ from r²SCAN in our DFT code); the meta-GGA r²SCAN; or the GGA PBEsol. With less exact exchange a trapped carrier tends to spread further. The cell has 170 sites, on r²SCAN's lattice from our DFT code, with the Γ point alone, a cutoff of 405 eV and the PAW files Ga_d_GW, Hf_sv, O and Zn_GW. The starting structure and the spin came from an earlier search over sites, shapes and spins, in r²SCAN and HSE06 in our DFT code. HSE06 relaxed it at that spin, aiming at forces under 0.05 eV/Å. Each method was then made self-consistent at that one structure and spin, from HSE06's orbitals. The contact term includes VASP's perturbative term for the core's polarisation at O, which VASP finds with a GGA's potential in every method. It leaves out the frozen core's polarisation at Ga, Hf and Zn. No quadrupole coupling is given for Hf, as the field gradient there depends too much on the PAW file or on spin–orbit coupling. The calculation is scalar-relativistic, with no spin–orbit coupling, and so has no g shift and no orbital term. It has no vibrations either. Nuclear spins, moments and abundances are from EasySpin's table, after Stone (IAEA INDC(NDS)-0658 and 0650). For Zn the quadrupole moment is from Stone's later table (INDC(NDS)-0833).", "lab_check": "For nuclei other than transition-metal guests' own, the method passed its check against 73 measured couplings of 45 centres: HSE06's median error in a coupling's size was 7%, with 65 within 30%. DD-PBE0's was 7%, r²SCAN's 10% and PBEsol's 19%. HSE06's median error in 16 measured quadrupole couplings' sizes was 8%, and 58 of 71 centres had the point group of their source's model. Signs weren't checked, and many of the measured values were read from abstracts or from others' tables. Another 8 measured centres have no finished calculation.", "known_error": "In tests in HSE06 on a few centres, the largest coupling of the atom with the most spin changed by up to 7% in a cell twice as large (5 centres, in SiC, AlN, Si₃N₄ and HfO₂), by up to 3% with a higher cutoff and finer grids (9 centres), and by under 1% when relaxed further (10). In the first two of those tests, weaker couplings changed by up to 11% and 6%. All of those were at the Γ point. For five more centres in smaller cells of InGaZnO₄, In₂O₃ and ZnO, three of them at a mean-value point, the higher cutoff and finer grids changed none by over 4%. In narrower gaps the spin reaches further, and the errors are larger: for Se⁺ in Si, in PBEsol, 512 sites on a mesh changed the nearest Si's coupling by about 20%, and a weaker one by over a factor of two. Each PAW file was tested on a few small radicals or free ions, against all-electron X2C in PySCF in the same functional, with the coupling's operator by our own code. Each isotope below has VASP's error in a for the worst test with s-like spin, and for the worst with pure p or d spin, whose a comes from polarisation alone, where there was such a test. Those errors are percentages of the all-electron HSE06 value, and a positive one lies on the side away from zero. With p or d spin, much of r²SCAN's and PBEsol's difference from HSE06 in a is this error in the core's treatment, so b and the atoms' spins compare the functionals more fairly. The field gradients weren't tested in that way. Quadrupole couplings of B, Zn, Ga, Ge and In may be somewhat off. Searching 61 defects again, with three times the random moves, found a lower state at 7 of their 183 stable charges (4%).", "definitions": "Couplings are for H = S·A·I, with the state's whole spin S, and include the sign of the isotope's magnetic moment. The isotropic part a is the contact term. The axial part b is half of the dipolar principal value of largest size, so an axial tensor has a + 2b along its axis and a − b across it. At g = 2, 28.0 MHz splits a line by 1 mT. Vzz is the electric field gradient's principal value of largest size, and η is |Vxx − Vyy|/|Vzz|. In the methods other than HSE06, b and Vzz are from the principal values whose axes lie nearest to HSE06's. An atom's spin is the net spin, in electrons, of all the space that is nearer to it than to any other atom, so a vacancy's is shared among its neighbours. The parts by angular momentum are those within its PAW sphere, which misses much of a diffuse orbital and can take in some of a neighbour's. Places are in Å from the defect's middle. They and the axes are in the Cartesian frame of the primitive cell below. A small v is a vacancy.", "structure_in_HSE06": {"in_words": "One Hf lies on a 6-fold site of Ga, with 6 O at 1.97 to 2.18 Å. One Zn lies on a 4-fold site of Ga, with 4 O at 1.90 to 1.98 Å. Those two atoms are 3.29 Å apart.", "atoms_as_element_x_y_z_spin": ["Hf 0.02 -0.74 1.47 0.00", "Zn -0.02 0.74 -1.47 0.00", "O 1.36 0.77 -2.77 0.00", "O -1.12 -0.82 -1.62 0.00", "O 0.39 0.88 0.40 0.01", "O -1.07 2.37 -1.88 0.69", "O 0.38 -2.36 0.33 0.00", "O -1.99 -0.75 1.20 0.00", "O 1.98 -0.76 2.24 0.00", "O -0.13 0.78 3.01 0.00", "O -0.13 -2.29 2.99 0.00", "O -0.54 2.29 -4.19 0.26"]}, "spin_on_all_atoms_by_element": {"HSE06": {"Ga": -0.02, "Hf": 0.0, "O": 1.02, "Zn": 0.0}, "DD-PBE0": {"Ga": -0.02, "Hf": 0.0, "O": 1.02, "Zn": 0.0}, "r²SCAN": {"Ga": -0.02, "Hf": 0.0, "O": 1.01, "Zn": 0.01}, "PBEsol": {"Ga": -0.01, "Hf": 0.0, "O": 1.0, "Zn": 0.01}}, "isotopes": {"⁶⁷Zn": {"I": "5/2", "γ/2π_MHz/T": 2.669, "Q_barn": 0.122, "natural_abundance_percent": 4.1, "tests_on_radicals": {"with s-like spin": {"all_electron_a_in_HSE06_MHz": 577, "VASP's_error_percent": {"HSE06": -2, "r²SCAN": -1, "PBEsol": 0}}, "VASP's_error_in_b_in_HSE06_percent": 3}}, "¹⁷⁷Hf": {"I": "7/2", "γ/2π_MHz/T": 1.728, "Q_barn": 3.37, "natural_abundance_percent": 18.6, "tests_on_radicals": {"with pure d spin": "none", "with s-like spin": {"all_electron_a_in_HSE06_MHz": 511, "VASP's_error_percent": {"HSE06": 10, "r²SCAN": 10, "PBEsol": 12}}, "VASP's_error_in_b_in_HSE06_percent": -7}}, "¹⁷O": {"I": "5/2", "γ/2π_MHz/T": -5.774, "Q_barn": -0.0256, "natural_abundance_percent": 0.038, "tests_on_radicals": {"with s-like spin": {"all_electron_a_in_HSE06_MHz": -275, "VASP's_error_percent": {"HSE06": 3, "r²SCAN": 15, "PBEsol": 6}}, "with pure p spin": {"all_electron_a_in_HSE06_MHz": -58.8, "VASP's_error_percent": {"HSE06": 5, "r²SCAN": 69, "PBEsol": 19}}, "VASP's_error_in_b_in_HSE06_percent": 2}}, "⁶⁹Ga": {"I": "3/2", "γ/2π_MHz/T": 10.248, "Q_barn": 0.171, "natural_abundance_percent": 60.108, "tests_on_radicals": {"with s-like spin": {"all_electron_a_in_HSE06_MHz": 1783, "VASP's_error_percent": {"HSE06": -1, "r²SCAN": -3, "PBEsol": 0}}, "with pure p spin": {"all_electron_a_in_HSE06_MHz": -310, "VASP's_error_percent": {"HSE06": 22, "r²SCAN": 31, "PBEsol": 5}}, "VASP's_error_in_b_in_HSE06_percent": -2}}}, "about_the_shells": "No symmetry was imposed on the runs. The approximate point group has those of the crystal's operations that keep the nearby atoms within 0.07 Å (0.2 Å in a flexible network, if its bonds match), and the main spins and their couplings within 15%, in HSE06 or on a mesh if one was run. Spins and tensors are averaged over it, since the supercell and its k-point often have less symmetry than the defect. Where they split like nuclei by more than that, the group found is too low. A shell is the nuclei of one element that lie about as far from the defect's middle and whose principal values match within about 5% of the largest, by symmetry or by chance. Its values are their mean, and its place, neighbours and axis are those of one of them. Only the defect's own atoms, those with the most spin and the most strongly coupled are given, and none that lies nearly as close to the defect's image in the next cell. The values are for one frozen structure, whose spin can be gathered on fewer atoms than ESR finds. A real centre that hops or tunnels between like distortions shows their average, and one on another of the host's sites may differ.", "approximate_point_group": "C1", "shells": [{"nucleus": "⁶⁷Zn", "count": 1, "role": "the defect's own", "place_Å": "-0.02 0.74 -1.47", "from_the_nearest_atom_with_the_most_spin_Å": 1.98, "neighbours": "4 O at 1.90 to 1.98 Å", "spin_on_each_atom": {"HSE06": 0.003, "DD-PBE0": 0.003, "r²SCAN": 0.009, "PBEsol": 0.013}, "spin_in_its_sphere_in_HSE06": {"s": -0.003, "p": -0.005, "d": 0.01}, "isotropic_a_MHz": {"HSE06": -10.5, "DD-PBE0": -10.5, "r²SCAN": -11.0, "PBEsol": -9.97}, "axial_b_MHz": {"HSE06": -1.15, "DD-PBE0": -1.12, "r²SCAN": -1.83, "PBEsol": -2.08}, "principal_values_in_HSE06_MHz": [-12.8, -9.52, -9.26], "axis_of_b_in_HSE06": "0.65 0.75 0.13", "quadrupole_coupling_eQVzz/h_MHz": {"HSE06": 17.3, "DD-PBE0": 17.5, "r²SCAN": 16.5, "PBEsol": 15.4}, "η_in_HSE06": 0.57}, {"nucleus": "¹⁷⁷Hf", "count": 1, "role": "the defect's own", "place_Å": "0.02 -0.74 1.47", "from_the_nearest_atom_with_the_most_spin_Å": 4.7, "neighbours": "6 O at 1.97 to 2.18 Å", "spin_on_each_atom": {"HSE06": 0.0, "DD-PBE0": 0.0, "r²SCAN": 0.0, "PBEsol": 0.0}, "isotropic_a_MHz": {"HSE06": 0.02, "DD-PBE0": 0.04, "r²SCAN": -0.12, "PBEsol": -0.23}, "axial_b_MHz": {"HSE06": 0.08, "DD-PBE0": 0.07, "r²SCAN": 0.1, "PBEsol": 0.14}, "principal_values_in_HSE06_MHz": [0.17, -0.06, -0.05], "axis_of_b_in_HSE06": "0.23 0.89 -0.39"}, {"nucleus": "¹⁷O", "count": 1, "role": "the one with the most spin in HSE06", "place_Å": "-1.07 2.37 -1.88", "neighbours": "2 Ga at 1.90 to 2.02 Å and 1 Zn at 1.98 Å", "spin_on_each_atom": {"HSE06": 0.691, "DD-PBE0": 0.704, "r²SCAN": 0.602, "PBEsol": 0.501}, "spin_in_its_sphere_in_HSE06": {"s": 0.014, "p": 0.577}, "isotropic_a_MHz": {"HSE06": -72.8, "DD-PBE0": -74.3, "r²SCAN": -98.5, "PBEsol": -38.8}, "core's_part_of_a_in_HSE06_MHz": 93.2, "axial_b_MHz": {"HSE06": -108, "DD-PBE0": -110, "r²SCAN": -95.2, "PBEsol": -77.4}, "principal_values_in_HSE06_MHz": [-289, 35.9, 35.2], "axis_of_b_in_HSE06": "-0.25 -0.01 0.97", "quadrupole_coupling_eQVzz/h_MHz": {"HSE06": -9.23, "DD-PBE0": -9.54, "r²SCAN": -7.16, "PBEsol": -4.55}, "η_in_HSE06": 0.35}, {"nucleus": "¹⁷O", "count": 1, "place_Å": "-0.54 2.29 -4.19", "from_the_nearest_atom_with_the_most_spin_Å": 2.38, "neighbours": "3 Ga at 1.87 to 2.03 Å", "spin_on_each_atom": {"HSE06": 0.257, "DD-PBE0": 0.25, "r²SCAN": 0.274, "PBEsol": 0.27}, "spin_in_its_sphere_in_HSE06": {"s": 0.009, "p": 0.225}, "isotropic_a_MHz": {"HSE06": -56.7, "DD-PBE0": -57.2, "r²SCAN": -62.7, "PBEsol": -35.8}, "core's_part_of_a_in_HSE06_MHz": 37.1, "axial_b_MHz": {"HSE06": -43.3, "DD-PBE0": -42.3, "r²SCAN": -45.2, "PBEsol": -42.8}, "principal_values_in_HSE06_MHz": [-143, -13.5, -13.4], "axis_of_b_in_HSE06": "-0.23 0.03 0.97", "quadrupole_coupling_eQVzz/h_MHz": {"HSE06": 0.89, "DD-PBE0": 0.98, "r²SCAN": 0.72, "PBEsol": 0.86}, "η_in_HSE06": 0.1}, {"nucleus": "⁶⁹Ga", "count": 1, "place_Å": "-0.02 3.88 -1.40", "from_the_nearest_atom_with_the_most_spin_Å": 1.9, "neighbours": "4 O at 1.81 to 1.90 Å", "spin_on_each_atom": {"HSE06": -0.005, "DD-PBE0": -0.005, "r²SCAN": -0.005, "PBEsol": -0.003}, "spin_in_its_sphere_in_HSE06": {"s": -0.004, "p": -0.008, "d": 0.004}, "isotropic_a_MHz": {"HSE06": -63.3, "DD-PBE0": -63.4, "r²SCAN": -64.3, "PBEsol": -51.5}, "axial_b_MHz": {"HSE06": -0.92, "DD-PBE0": -0.92, "r²SCAN": -1.13, "PBEsol": -1.19}, "principal_values_in_HSE06_MHz": [-65.2, -63.2, -61.6], "quadrupole_coupling_eQVzz/h_MHz": {"HSE06": 28.9, "DD-PBE0": 29.3, "r²SCAN": 25.8, "PBEsol": 23.4}, "η_in_HSE06": 0.72}, {"nucleus": "⁶⁹Ga", "count": 1, "place_Å": "-3.08 2.30 -2.04", "from_the_nearest_atom_with_the_most_spin_Å": 2.02, "neighbours": "6 O at 1.92 to 2.06 Å", "spin_on_each_atom": {"HSE06": -0.005, "DD-PBE0": -0.005, "r²SCAN": -0.005, "PBEsol": -0.004}, "spin_in_its_sphere_in_HSE06": {"s": -0.003, "p": -0.005}, "isotropic_a_MHz": {"HSE06": -48.6, "DD-PBE0": -48.4, "r²SCAN": -49.9, "PBEsol": -43.0}, "axial_b_MHz": {"HSE06": -0.15, "DD-PBE0": -0.14, "r²SCAN": -0.33, "PBEsol": -0.15}, "principal_values_in_HSE06_MHz": [-48.9, -48.5, -48.4], "axis_of_b_in_HSE06": "0.61 0.77 0.17", "quadrupole_coupling_eQVzz/h_MHz": {"HSE06": 10.1, "DD-PBE0": 10.1, "r²SCAN": 9.56, "PBEsol": 9.68}, "η_in_HSE06": 0.98}, {"nucleus": "⁶⁹Ga", "count": 1, "place_Å": "-1.49 0.75 -4.68", "from_the_nearest_atom_with_the_most_spin_Å": 3.26, "neighbours": "4 O at 1.83 to 1.88 Å", "spin_on_each_atom": {"HSE06": -0.003, "DD-PBE0": -0.003, "r²SCAN": -0.003, "PBEsol": -0.001}, "spin_in_its_sphere_in_HSE06": {"s": -0.002, "p": -0.003, "d": 0.001}, "isotropic_a_MHz": {"HSE06": -30.3, "DD-PBE0": -29.6, "r²SCAN": -36.0, "PBEsol": -30.2}, "axial_b_MHz": {"HSE06": 0.49, "DD-PBE0": 0.48, "r²SCAN": 0.7, "PBEsol": 0.8}, "principal_values_in_HSE06_MHz": [-31.2, -30.4, -29.3], "quadrupole_coupling_eQVzz/h_MHz": {"HSE06": 20.6, "DD-PBE0": 20.6, "r²SCAN": 20.1, "PBEsol": 19.7}, "η_in_HSE06": 0.78}, {"nucleus": "⁶⁹Ga", "count": 1, "place_Å": "-1.50 3.82 -4.68", "from_the_nearest_atom_with_the_most_spin_Å": 3.19, "neighbours": "4 O at 1.82 to 1.87 Å", "spin_on_each_atom": {"HSE06": -0.003, "DD-PBE0": -0.003, "r²SCAN": -0.003, "PBEsol": -0.002}, "spin_in_its_sphere_in_HSE06": {"s": -0.002, "p": -0.003, "d": 0.001}, "isotropic_a_MHz": {"HSE06": -28.8, "DD-PBE0": -28.0, "r²SCAN": -34.3, "PBEsol": -29.1}, "axial_b_MHz": {"HSE06": 0.6, "DD-PBE0": 0.6, "r²SCAN": 0.78, "PBEsol": 0.8}, "principal_values_in_HSE06_MHz": [-29.6, -29.1, -27.6], "axis_of_b_in_HSE06": "-0.21 -0.16 0.96", "quadrupole_coupling_eQVzz/h_MHz": {"HSE06": 19.4, "DD-PBE0": 19.4, "r²SCAN": 18.9, "PBEsol": 18.6}, "η_in_HSE06": 0.91}], "agreement_between_methods": {"about": "Each is against HSE06. The overlap is 1 − Σ|s − s′|/Σ(|s| + |s′|) over all atoms, and is 1 where their spins are the same. The counts and the mean are over the shells above that have a principal value of 5 MHz or more in HSE06, and the mean is of the changes' sizes, in the principal value whose axis lies nearest to that of HSE06's largest. DD-PBE0 has nearly HSE06's share of exact exchange in this host, so their agreement is little test.", "DD-PBE0": {"overlap_of_the_atoms'_spins": 0.99, "shells_with_the_same_sign_of_a": "7 of 7", "same_strongest_shell": true, "mean_change_in_the_largest_principal_value_percent": 1}, "r²SCAN": {"overlap_of_the_atoms'_spins": 0.91, "shells_with_the_same_sign_of_a": "7 of 7", "same_strongest_shell": true, "mean_change_in_the_largest_principal_value_percent": 10}, "PBEsol": {"overlap_of_the_atoms'_spins": 0.82, "shells_with_the_same_sign_of_a": "7 of 7", "same_strongest_shell": true, "mean_change_in_the_largest_principal_value_percent": 13}}, "host_crystal": {"space_group": "C2/m", "primitive_cell_Å": ["0.0000 3.0398 0.0000", "-1.3888 0.0000 5.6410", "6.1283 -1.5199 0.0022"], "supercell_matrix": [[-2, -2, -1], [-4, 1, 0], [1, -1, -2]], "nearest_image_Å": 12.6}, "run_times": ["a rough start in PBEsol or PBEsol+U, an HSE06 relaxation, and the couplings in HSE06 and then in the three other methods, in VASP (170 atoms): 10,656 s on 32 vCPUs (AMD EPYC)."]}